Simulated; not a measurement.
{"material": "amorphous SiO₂/largely crystalline HfO₂ with an oxide layer of Pm", "family": "dipole layers between amorphous silica and largely crystalline hafnia", "design": {"dopant": "Pm", "codopant": null, "share": 50}, "added_cations_1e14_per_cm2": {"Pm": 7.26}, "method": "Learned potentials made this structure. NEP89 quenched the two films, and PET-MAD relaxed them, and then, with every mass set to 25 u, melted the middle of the stack at 5000 K, held it at 3200 K for 4.5 ps, cooled it to 1400 K in 9 ps and then to 100 K, and relaxed it. r²SCAN in our DFT code at 500 eV (PAW, Γ point, dipole correction) then relaxed it for up to 12 steps, towards 0.12 eV/Å. Atoms tagged 0 stayed where the potentials put them, and those tagged 2 moved as one body. The undoped stacks' and crystalline oxides' values were calculated beforehand in our DFT code, with the same PAW files. A threshold shift is the vacuum step of a blank, which is the same stack with a layer of HfO₂, less this stack's. The learned potential is poor for open 4f shells, so it melted La in place of Pm, and only the DFT relaxation tells the two apart. There Pm is trivalent, with its 4f electrons held in the core, so their levels are left out of the gap.", "check_against_measurements": "This method missed its check: for six elements, differences between mean shifts were 0.32 V off, where 0.25 was allowed and predicting no change gives 0.44. That supports a large change's direction, and not its size. The other quantities are unchecked. No measured shift was compared for Pm.", "limits": "There is no silicon channel, gate metal or fixed charge, and the layer was put at the interface by hand. The potentials have no explicit long-range electrostatics. PET-MAD's energies favour large dipoles more than r²SCAN's do, so it probably exaggerates differences between layers. The slab's free faces can set its gap. The melt's height is fixed by an assumed volume for each oxide, which the added thickness mostly repeats.", "note": "This is one small glass. Its step scatters from glass to glass by 0.6 to 1.2 V, depending on the layer, so only the mean of many is a prediction. A state's shares are as our DFT code divides it among the atoms, and another division would give other shares.", "caution": "Some of these results are doubtful; see the notes after them.", "zero_of_the_shifts": "The blank only adds HfO₂ to HfO₂, which should shift nothing, yet its vacuum step lies 0.26 ± 0.05 V from that of the stack with no layer, for an unknown cause. So the zero of these shifts is unsure by about that much, and those from the blank were mostly more negative than the measured ones.", "threshold_shift_of_all_cells_V": {"mean": -0.532, "standard_error": 0.08, "cells": 127, "mean_from_the_stack_with_no_layer": -0.267}, "r2SCAN": {"vacuum_step_hafnia_less_silica_eV": -1.892, "slab_gap_eV": 3.686, "highest_filled_state_shares": {"Si": 0.03, "O": 0.95, "Hf": 0.01, "Pm": 0.01}, "lowest_empty_state_shares": {"Si": 0.0, "O": 0.4, "Hf": 0.6, "Pm": 0.0}, "threshold_shift_V": -0.19, "largest_force_left_eV_per_angstrom": 0.382, "dopants": {"Pm": {"effective_coordination_number": 5.38, "oxygen_bond_angstrom": 2.386, "share_of_its_oxygens_on_Si": 0.74, "share_of_its_oxygens_on_Hf": 0.38}}, "Si_O_Si_bridges": 35, "oxygens_on_one_Si": 26, "O_O_bonds": 0}, "structure_from_the_learned_potentials": {"cell_angstrom": [10.5, 10.5, 29.0], "elements": "Si Si Si O O Si O Si O O O O O Si O Si O Si O O O Si O O Si O O O O O Si Si Si O Si Si O Si O O O O Si O Si O O O O O Si Si O O O Si Si O O O Si O O Si O O O O O O O O Hf O O O Hf O O O O O O O O O O O Hf Hf O O O O Hf O Hf Hf Hf Hf Hf O O O O Hf O Hf O Hf Hf O O O O Hf O O Hf O Hf Hf Hf O O Hf Hf O Hf Hf O O O O Hf O O O O O O O O O O O O Pm O O O O Pm Pm Pm O Pm O O Pm O Pm O Pm", "tags": "10000010011110101010001000001111110011000001101000111111111011110110100012221221221222211111122111212121121212221121112221122111221221211122122111111111111111111111", "positions_angstrom": [[4.1, 7.668, 11.336], [4.351, 6.326, 8.646], [2.448, 8.462, 7.797], [2.838, 4.144, 5.957], [7.627, 9.33, 5.099], [5.653, 1.527, 7.546], [5.24, 0.633, 8.844], [7.677, 0.293, 5.794], [6.146, 0.677, 6.227], [3.819, 2.966, 18.989], [0.602, 8.44, 13.82], [3.912, 6.376, 10.243], [6.923, 5.644, 13.282], [7.079, 5.138, 5.899], [9.046, 1.493, 9.585], [1.261, 4.443, 6.207], [1.19, 3.993, 15.551], [0.442, 7.311, 6.148], [5.377, 7.348, 12.279], [1.574, 8.473, 6.413], [0.241, 3.421, 5.406], [9.214, 2.897, 5.722], [8.185, 7.903, 12.118], [8.537, 1.519, 5.063], [8.112, 7.9, 5.729], [5.745, 7.101, 8.487], [7.882, 7.853, 7.35], [10.353, 6.924, 7.598], [9.724, 4.146, 9.518], [3.087, 0.738, 10.33], [2.069, 7.808, 13.855], [0.508, 1.268, 12.371], [6.968, 7.251, 12.973], [0.62, 6.144, 10.021], [7.291, 6.694, 8.339], [4.309, 4.074, 6.635], [1.864, 6.274, 14.526], [1.13, 4.818, 14.104], [3.362, 9.729, 8.145], [4.557, 2.524, 6.948], [8.149, 4.062, 5.338], [8.451, 0.153, 7.211], [8.473, 1.536, 8.08], [10.386, 10.387, 11.797], [4.035, 10.262, 9.478], [7.405, 5.312, 7.491], [1.444, 8.559, 9.084], [3.285, 7.091, 7.711], [7.002, 2.208, 8.15], [9.685, 7.836, 5.295], [5.749, 1.197, 13.574], [9.326, 2.874, 10.456], [8.566, 6.476, 9.368], [6.148, 6.515, 18.189], [3.717, 3.076, 11.338], [3.447, 1.543, 11.711], [6.342, 5.486, 16.862], [0.284, 2.497, 11.228], [2.752, 7.595, 12.277], [4.376, 4.826, 8.07], [8.567, 8.86, 18.518], [8.255, 3.19, 11.563], [7.872, 5.301, 16.377], [10.174, 5.63, 8.777], [0.984, 4.418, 7.826], [4.719, 0.798, 12.384], [5.529, 2.846, 13.873], [9.368, 2.627, 7.32], [5.473, 6.184, 15.677], [7.318, 6.586, 5.165], [1.026, 5.926, 5.569], [5.529, 4.662, 5.71], [0.826, 10.096, 19.724], [3.846, 6.421, 22.115], [6.333, 1.175, 23.874], [3.846, 9.921, 22.116], [5.938, 2.983, 19.349], [6.375, 6.422, 21.917], [1.128, 6.417, 21.938], [5.326, 4.922, 20.231], [6.332, 4.673, 23.871], [3.534, 1.167, 23.935], [5.213, 1.042, 20.206], [8.773, 8.169, 23.937], [1.088, 4.668, 23.894], [6.333, 8.178, 23.867], [9.102, 2.914, 22.123], [5.646, 1.477, 17.746], [6.0, 9.695, 19.64], [3.568, 0.847, 18.415], [4.54, 9.571, 18.278], [10.46, 4.547, 20.305], [5.836, 4.015, 17.455], [6.375, 9.928, 21.913], [2.385, 6.418, 23.518], [7.191, 2.34, 15.781], [3.958, 6.424, 19.364], [9.418, 3.008, 19.315], [10.22, 1.166, 22.417], [7.878, 1.154, 17.174], [7.626, 9.919, 23.502], [3.539, 5.877, 17.568], [1.129, 9.919, 21.937], [2.027, 4.4, 12.851], [2.56, 5.057, 20.014], [2.384, 2.917, 23.517], [7.852, 4.475, 19.574], [10.217, 4.666, 22.42], [7.747, 8.246, 19.834], [7.626, 6.419, 23.504], [2.384, 9.918, 23.518], [9.102, 9.917, 22.12], [10.496, 8.172, 20.282], [9.549, 10.114, 18.727], [6.377, 2.917, 21.914], [2.074, 3.035, 20.103], [2.455, 1.006, 20.124], [7.694, 1.9, 19.215], [7.625, 2.916, 23.503], [3.533, 8.168, 23.934], [4.964, 4.671, 22.398], [2.469, 4.278, 17.152], [7.054, 6.236, 19.969], [1.13, 2.913, 21.935], [3.848, 2.92, 22.119], [0.921, 6.416, 19.71], [5.1, 2.46, 16.02], [5.198, 7.937, 20.291], [4.963, 8.172, 22.396], [4.965, 1.171, 22.397], [3.153, 1.829, 16.67], [1.089, 8.17, 23.895], [8.772, 4.666, 23.935], [1.725, 10.407, 17.956], [10.218, 8.169, 22.42], [3.848, 4.023, 15.596], [10.395, 1.445, 20.283], [9.126, 0.14, 15.965], [1.089, 1.17, 23.894], [8.775, 1.165, 23.936], [1.201, 3.028, 18.344], [9.103, 6.418, 22.125], [3.532, 4.67, 23.932], [6.903, 8.241, 14.299], [10.272, 1.601, 13.783], [10.041, 5.015, 13.927], [3.249, 8.46, 14.729], [8.885, 9.793, 13.742], [5.234, 0.55, 14.997], [9.126, 7.674, 17.641], [2.45, 7.675, 19.536], [7.279, 0.925, 13.242], [9.893, 6.256, 16.109], [0.694, 1.355, 16.212], [4.525, 5.039, 13.708], [7.21, 9.674, 17.91], [8.141, 3.492, 13.775], [0.86, 5.696, 17.797], [2.122, 1.296, 12.641], [10.274, 8.326, 10.473], [4.388, 8.985, 10.446], [1.917, 4.246, 10.498], [9.439, 2.452, 17.404], [5.144, 8.618, 15.875]]}, "structure_after_r2SCAN": {"cell_angstrom": [10.5, 10.5, 29.0], "elements": "Si Si Si O O Si O Si O O O O O Si O Si O Si O O O Si O O Si O O O O O Si Si Si O Si Si O Si O O O O Si O Si O O O O O Si Si O O O Si Si O O O Si O O Si O O O O O O O O Hf O O O Hf O O O O O O O O O O O Hf Hf O O O O Hf O Hf Hf Hf Hf Hf O O O O Hf O Hf O Hf Hf O O O O Hf O O Hf O Hf Hf Hf O O Hf Hf O Hf Hf O O O O Hf O O O O O O O O O O O O Pm O O O O Pm Pm Pm O Pm O O Pm O Pm O Pm", "tags": "10000010011110101010001000001111110011000001101000111111111011110110100012221221221222211111122111212121121212221121112221122111221221211122122111111111111111111111", "positions_angstrom": [[4.169, 7.814, 11.236], [4.351, 6.326, 8.646], [2.448, 8.462, 7.797], [2.838, 4.144, 5.957], [7.627, 9.33, 5.099], [5.653, 1.527, 7.546], [5.227, 0.684, 8.85], [7.677, 0.293, 5.794], [6.146, 0.677, 6.227], [3.982, 3.294, 18.157], [0.643, 8.383, 13.57], [3.968, 6.432, 10.254], [7.123, 5.767, 12.736], [7.079, 5.138, 5.899], [9.047, 1.574, 9.575], [1.261, 4.443, 6.207], [1.46, 3.971, 14.851], [0.442, 7.311, 6.148], [5.476, 7.559, 12.162], [1.574, 8.473, 6.413], [0.241, 3.421, 5.406], [9.214, 2.897, 5.722], [8.438, 8.075, 11.854], [8.537, 1.519, 5.063], [8.112, 7.9, 5.729], [5.745, 7.101, 8.487], [7.882, 7.853, 7.35], [10.353, 6.924, 7.598], [9.546, 4.293, 9.292], [2.948, 0.935, 10.124], [2.201, 7.935, 13.697], [0.583, 1.572, 12.1], [7.191, 7.397, 12.681], [0.524, 6.167, 10.086], [7.291, 6.694, 8.339], [4.309, 4.074, 6.635], [2.03, 6.395, 14.335], [1.321, 5.029, 13.622], [3.362, 9.729, 8.145], [4.557, 2.524, 6.948], [8.149, 4.062, 5.338], [8.451, 0.153, 7.211], [8.473, 1.536, 8.08], [10.622, 10.58, 11.671], [3.97, 10.382, 9.435], [7.405, 5.312, 7.491], [1.517, 8.509, 9.138], [3.285, 7.091, 7.711], [7.002, 2.208, 8.15], [9.685, 7.836, 5.295], [5.909, 1.273, 13.004], [9.306, 3.042, 10.28], [8.492, 6.564, 9.413], [6.439, 6.87, 17.308], [3.785, 3.308, 11.032], [3.444, 1.796, 11.434], [6.55, 5.763, 16.041], [0.369, 2.729, 10.904], [2.756, 7.809, 12.091], [4.376, 4.826, 8.07], [8.798, 9.009, 18.058], [8.303, 3.361, 11.43], [8.098, 5.612, 15.536], [9.958, 5.87, 8.884], [0.984, 4.418, 7.826], [4.687, 0.944, 11.986], [5.758, 2.941, 13.281], [9.368, 2.627, 7.32], [5.612, 6.398, 14.894], [7.318, 6.586, 5.165], [1.026, 5.926, 5.569], [5.529, 4.662, 5.71], [0.995, 10.402, 18.938], [3.932, 6.779, 21.285], [6.419, 1.533, 23.044], [3.932, 10.279, 21.287], [6.105, 3.297, 18.578], [6.462, 6.78, 21.087], [1.214, 6.775, 21.108], [5.383, 5.311, 19.396], [6.418, 5.03, 23.041], [3.62, 1.525, 23.105], [5.305, 1.354, 19.432], [8.859, 8.527, 23.107], [1.174, 5.026, 23.064], [6.419, 8.536, 23.037], [9.188, 3.272, 21.293], [5.861, 1.708, 17.078], [6.172, 10.029, 18.865], [3.742, 1.101, 17.638], [4.728, 9.822, 17.472], [10.456, 4.953, 19.454], [6.09, 4.29, 16.673], [6.461, 10.286, 21.083], [2.471, 6.776, 22.688], [7.443, 2.456, 15.121], [3.912, 6.861, 18.675], [9.502, 3.297, 18.56], [10.306, 1.524, 21.588], [8.132, 1.258, 16.506], [7.712, 10.277, 22.672], [3.755, 6.374, 16.83], [1.216, 10.277, 21.107], [2.199, 4.85, 12.312], [2.528, 5.43, 19.076], [2.47, 3.275, 22.687], [7.871, 4.704, 18.812], [10.303, 5.024, 21.59], [7.806, 8.565, 19.305], [7.712, 6.777, 22.674], [2.471, 10.276, 22.688], [9.188, 10.275, 21.291], [10.495, 8.554, 19.518], [9.683, 10.363, 18.001], [6.463, 3.275, 21.085], [2.239, 3.339, 19.261], [2.598, 1.334, 19.341], [7.847, 2.128, 18.526], [7.711, 3.273, 22.674], [3.619, 8.526, 23.104], [5.05, 5.029, 21.568], [2.631, 4.781, 16.399], [7.14, 6.523, 19.131], [1.216, 3.27, 21.105], [3.934, 3.278, 21.289], [0.8, 6.78, 18.747], [5.279, 2.662, 15.361], [5.247, 8.304, 19.481], [5.049, 8.53, 21.566], [5.051, 1.529, 21.568], [3.399, 1.912, 15.865], [1.175, 8.528, 23.065], [8.858, 5.023, 23.105], [1.858, 10.715, 17.196], [10.304, 8.527, 21.59], [4.052, 4.253, 14.918], [10.544, 1.778, 19.465], [9.385, 0.244, 15.364], [1.175, 1.528, 23.065], [8.861, 1.523, 23.106], [1.422, 3.372, 17.498], [9.189, 6.776, 21.295], [3.618, 5.028, 23.103], [7.298, 8.354, 14.045], [10.244, 2.005, 13.413], [10.239, 5.345, 13.542], [3.292, 8.717, 14.504], [8.898, 10.096, 13.272], [5.53, 0.639, 14.47], [9.383, 7.603, 17.488], [2.351, 8.075, 18.703], [7.306, 0.822, 12.442], [9.958, 6.906, 15.305], [0.956, 1.73, 15.594], [4.723, 4.993, 12.937], [7.46, 9.752, 17.224], [8.394, 3.885, 13.546], [0.965, 6.068, 16.833], [2.175, 1.672, 12.476], [10.769, 8.302, 10.912], [4.379, 9.148, 10.407], [1.894, 4.341, 10.025], [9.626, 2.65, 16.7], [5.338, 8.725, 15.376]]}, "notes_on_the_results": {"known_limit": "Where our DFT code holds a lanthanide's 4f shell in the core, it uses pslibrary's PAW files with an added f projector. That projector was set by agreement with VASP, so a repeat in VASP isn't wholly independent. "}, "run_times": ["melt and quench of 2 cells with the learned potential PET-MAD, 64 runs (164 atoms): 2,072 to 5,028 s each on 4 vCPUs (AMD EPYC, Intel Xeon).", "r²SCAN relaxation in our DFT code, 128 runs (164 atoms): 156 to 1,005 s each on 16 vCPUs (AMD EPYC, Intel Xeon).", "HSE06 single point in our DFT code, 4 runs (164 atoms): 430 to 716 s each on 16 vCPUs (AMD EPYC, Intel Xeon)."]}